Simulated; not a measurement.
{"formula": "SnGe2As3", "space_group": "C2/m", "property": "one free layer's structure and bands, and the energy to peel it off the crystal", "method": {"name": "r²SCAN+rVV10, with HSE06 for the gap that is marked so", "program": "dft", "known_error": "In our tests its exfoliation energies lay within the wide scatter of measurements for three crystals and 35% under the one measurement for a fourth, the gaps of 11 monolayers were on average a fifth narrower than tunnelling spectra give on a substrate (which itself narrows them), and the ionisation energies of three dichalcogenides were within 0.15 eV of the usual values on a substrate, so that with the narrow gaps their affinities came out 0.4 to 0.6 eV too large, while wide-gap BN's ionisation energy was 1.5 eV too small. Those tests were all without HSE06."}, "notes": ["Here k is in the reciprocal vectors of the layer's cell.", "The layer's other figures leave out spin–orbit coupling.", "The layer was relaxed with about 14 Å of vacuum between its images, keeping its symmetry, and wasn't tested for distortions or unstable vibrations. Its cell is converged to about 0.3% by its stress, with any steps made between relaxations in fixed cells.", "The space group and the ground state are the bulk crystal's, as are the sizes of the errors in the later notes, though their warnings about the method hold for the layer too."], "caution": "Some of these results are doubtful; see the notes after them.", "values": {"exfoliation_energy_meV_per_Å2": 19.3, "exfoliation_energy_meV_per_atom": 70, "layer_band_gap_eV": 1.48, "layer_gap_is_direct": null, "layer_least_direct_gap_eV": 1.57, "layer_least_direct_gap_at": "k = (0, 0.5)", "layer_band_gap_hse06_eV": 1.81, "layer_band_gap_with_spin_orbit_eV": 1.43, "layer_ionisation_energy_eV": 5.41, "layer_electron_affinity_eV": 3.93, "layer_magnetic_order": "none", "layer_thickness_between_outermost_nuclei_Å": 5.48, "layer_strain_when_freed_percent": {"least": -1.5, "greatest": -1.0}, "layer_spacing_in_the_crystal_Å": 6.94, "shortest_contact_between_layers_Å": 3.42}, "structure": {"free_layer": {"layer_group_in_its_standard_setting": "c2/m11", "cell": {"a": 3.828, "b": 11.24, "gamma": 99.8}, "columns": ["element", "x", "y", "height_Å"], "atoms": [["Sn", 0.184, 0.368, -1.446], ["Sn", 0.816, 0.632, 1.446], ["Ge", 0.8235, 0.6471, -1.197], ["Ge", 0.5528, 0.1056, -0.34], ["Ge", 0.4472, 0.8944, 0.34], ["Ge", 0.1765, 0.3529, 1.197], ["As", 0.738, 0.4759, -2.739], ["As", 0.0671, 0.1342, -1.875], ["As", 0.3891, 0.7783, -1.774], ["As", 0.6109, 0.2217, 1.774], ["As", 0.9329, 0.8658, 1.875], ["As", 0.262, 0.5241, 2.739]], "relaxed_in": "r²SCAN+rVV10"}, "bulk_crystal": {"cell": {"a": 16.447, "b": 3.865, "c": 9.736, "beta": 103.03}, "sites": [["Sn", "4i", 0.2476, 0, 0.2867], ["Ge", "4i", 0.1251, 0, 0.4213], ["Ge", "4i", 0.4326, 0, 0.9137], ["As", "4i", 0.15, 0, 0.0319], ["As", "4i", 0.1432, 0, 0.6786], ["As", "4i", 0.4645, 0, 0.6754]], "relaxed_in": "r²SCAN+rVV10", "starting_structure": "a calculated one, made by putting other elements into a structure from the Materials Project or the Crystallography Open Database and relaxing it with the learned potential PET-OMat"}}, "ground_state": {"method": "r²SCAN+rVV10", "program": "dft", "energy_above_hull_meV_per_atom": 30, "magnetic_order": "none"}, "notes_on_the_results": {"notes": ["The layer's gap comes out indirect, with its valence top at k = (0, 0.5) and its conduction bottom at a point near k = (0, 0.11), but by under 0.1 eV, too little for the method to settle.", "In HSE06, by the DFT code, at the same positions and without spin–orbit coupling, the layer's gap is 1.81 eV, indirect by 0.11 eV. The crystal's gap in HSE06 is 0.52 eV.", "In the DFT code's r²SCAN+rVV10, the layer's gap is 1.43 eV with spin–orbit coupling and 1.48 eV without.", "The shortest contact between the crystal's layers is As–As, which may be partly a chemical bond, unlike those in the van der Waals crystals of our tests.", "The remaining notes are on the crystal's structure and ground state.", "In r²SCAN+rVV10, a gap as narrow as this crystal's is often half the real one, or less."]}, "run_times": {"this_property": ["r²SCAN+rVV10 single point, 11 runs (12 atoms, 144 k-points): 10 to 14 s each on 16 vCPUs (AMD EPYC), summing to 2.2 min.", "r²SCAN+rVV10 single point, 3 runs (12 atoms, cell with vacuum): from 12 s (12 k-points) to 25 s (24 k-points) on 4 vCPUs (AMD EPYC), summing to 53 s.", "r²SCAN+rVV10 relaxation in a fixed cell, 4 runs (12 atoms, 24 k-points, cell with vacuum): from 14 s (5 steps) to 17 s (6 steps) on 16 vCPUs (AMD EPYC), summing to 63 s.", "r²SCAN+rVV10 single point with band energies, 6 runs (12 atoms, 12 k-points): from 8 s (bands at 11 k-points) to 19 s (bands at 46 k-points, cell with vacuum) on 16 vCPUs (AMD EPYC), summing to 81 s.", "HSE06 single point with band energies (12 atoms, 12 k-points, bands at 4 k-points): 32 s on 32 vCPUs (AMD EPYC).", "HSE06 single point with band energies, 2 runs (12 atoms, 60 k-points, bands at 5 k-points): 54 to 71 s each on 16 vCPUs (Intel Xeon).", "r²SCAN+rVV10+SOC single point with band energies (12 atoms, 12 k-points, bands at 13 k-points, cell with vacuum): 24 s on 16 vCPUs (AMD EPYC).", "Together these used 2.2 vCPU-hours."]}}